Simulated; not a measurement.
{"series": "the passivants of one O vacancy (at O122, a vacancy of O) in a stack of orthorhombic Hf₀.₅Zr₀.₅O₂(100) on amorphous SiO₂, by the passivant", "what_changes": "the passivant", "about": "These values are gathered from the members' own records, and the series may have further members that aren't given here. A pair of members is compared in the methods that have both. The methods disagree on it if two put it in opposite orders, each by more than any stated margin, and it's otherwise too close to tell if one is within that margin. Signs are counted likewise. A percentage is null where the mean size is within the margin. Agreement between methods doesn't show that they're right.", "quantities": [{"quantity": "the binding energy against the free atoms or radicals, in eV, with the Fermi level at mid-gap in orthorhombic Hf₀.₅Zr₀.₅O₂", "methods_and_checks": ["Plane-wave PAW DFT, with waves that fade out about a cutoff of 510 eV and end at 561, the one k-point (¼, ¼, ¼) and 0.01 eV of Gaussian smearing. The meta-GGA r²SCAN and the screened hybrid HSE06 each relaxed all the atoms, at a fixed lattice. The learned potential PET-MAD proposed the forms. Each defect is in its lowest held charge, and a group such as OH is whole unless a note says otherwise. A layer's band edges are calculated apart, in the same functional on a k-mesh, and lined up by the potential at its inner atoms. They are the bulk material's, and lack a thin layer's confinement, though a monolayer's are those of the lone sheet. A crystal's have r²SCAN's shift from spin–orbit coupling, which nothing else has, and a glass's lie in the tails of its bands. Against 10 measured activation energies of H₂'s reaction with dangling bonds and of the H's loss, with zero-point terms, HSE06 was 0.35 eV off on average (16% of their size). That missed our marks, but beat predicting no change between like cases. The others' mean misses were: HISS 0.36 eV (17%), r²SCAN 0.39 eV (18%). At the Si and Ge of a channel, its barriers counted from H₂ in the gas were on average 0.33 eV too low (21%), and its energies to free an H atom 0.48 eV too high (18%). Some of the measured barriers count from H₂ dissolved in the oxide, which could move that first error by 0.1 eV (6%) either way. Those are all in Si, SiGe, SiC or SiO₂, and no other material's, passivant's or step's energy was checked. r²SCAN's anharmonic X–H stretches were on average 2.6% from 12 measured ones, some of them on free surfaces. That failed our check, as it did no better between like cases than predicting no change. Against 10 measured levels of dangling bonds at Si and SiC under SiO₂, HSE06 was 0.58 eV off on average (28% of the gap). That failed our check, as it did no better between like cases than predicting no change. On Si its +1/0 levels were on average 0.31 eV too low (28%), and its 0/−1 levels 0.13 eV too high (12%). On SiC those of a C adatom over a second-layer C, which may not be the measured centre, were 2.01 eV too high (62%). Against 46 measured levels of main-group defects in bulk crystals, placed in the middle of such stacks' channels, HSE06 gave a value for 43, and was 0.13 eV off on average (7% of the gap). That missed our marks, but beat predicting no change between like cases. Against 24 measured levels of transition metals placed likewise, HSE06 was 0.18 eV off on average (13% of the gap). That passed our check. Against 9 measured levels in insulators, which are less surely assigned, HSE06 gave a value for 7, and was 0.54 eV off on average (8% of the insulator's calculated gap), mostly too low. That missed our marks, but beat predicting no change between like cases. Against 36 measured valence offsets at insulators, HSE06 was 0.73 eV off on average (36% of their size), mostly too low. That missed our marks, but beat predicting no change between like cases. HSE06's isotropic hyperfine couplings were a median of 22% from 9 measured ones. That missed our marks, but beat predicting no change between like cases."], "members": [{"member": "F", "note": "At mid-gap HSE06 has the charge +2 when bare, and +1 with the passivant.", "HSE06": 5.74, "HISS": 5.76, "r²SCAN": 6.26}, {"member": "H", "note": "At mid-gap HSE06 has the charge +2 when bare, and +3 with the passivant. In HSE06's charge +3 the passivant has left the vacancy's neighbours, and bonds only to O136. That charge's energies and levels are those of the open vacancy with the passivant beside it. In HSE06's charge +2 the passivant has left the vacancy's neighbours, and bonds only to O208. That charge's energies and levels are those of the open vacancy with the passivant beside it. ", "HSE06": 3.16, "HISS": 3.43, "r²SCAN": 2.95}], "agreement": {"margin": 0.05, "all methods": {"on_each_member's_sign": {"agree": 2, "disagree": 0}, "on_each_pair's_order": {"agree": 1, "disagree": 0}}, "HISS against HSE06": {"on_each_member's_sign": {"agree": 2, "disagree": 0}, "on_each_pair's_order": {"agree": 1, "disagree": 0}, "mean_difference": 0.145, "mean_absolute_difference_as_percent_of_the_mean_size": 3.3, "mean_absolute_difference_in_changes_between_members_as_percent_of_their_mean_size": 9.7}, "r²SCAN against HSE06": {"on_each_member's_sign": {"agree": 2, "disagree": 0}, "on_each_pair's_order": {"agree": 1, "disagree": 0}, "mean_difference": 0.155, "mean_absolute_difference_as_percent_of_the_mean_size": 8.2, "mean_absolute_difference_in_changes_between_members_as_percent_of_their_mean_size": 28.3}}}, {"quantity": "the energy that passivation takes up, in eV, with atoms exchanged with their elements and the Fermi level at mid-gap in orthorhombic Hf₀.₅Zr₀.₅O₂", "methods_and_checks": ["Plane-wave PAW DFT, with waves that fade out about a cutoff of 510 eV and end at 561, the one k-point (¼, ¼, ¼) and 0.01 eV of Gaussian smearing. The meta-GGA r²SCAN and the screened hybrid HSE06 each relaxed all the atoms, at a fixed lattice. The learned potential PET-MAD proposed the forms. Each defect is in its lowest held charge, and a group such as OH is whole unless a note says otherwise. A layer's band edges are calculated apart, in the same functional on a k-mesh, and lined up by the potential at its inner atoms. They are the bulk material's, and lack a thin layer's confinement, though a monolayer's are those of the lone sheet. A crystal's have r²SCAN's shift from spin–orbit coupling, which nothing else has, and a glass's lie in the tails of its bands. Against 10 measured activation energies of H₂'s reaction with dangling bonds and of the H's loss, with zero-point terms, HSE06 was 0.35 eV off on average (16% of their size). That missed our marks, but beat predicting no change between like cases. The others' mean misses were: HISS 0.36 eV (17%), r²SCAN 0.39 eV (18%). At the Si and Ge of a channel, its barriers counted from H₂ in the gas were on average 0.33 eV too low (21%), and its energies to free an H atom 0.48 eV too high (18%). Some of the measured barriers count from H₂ dissolved in the oxide, which could move that first error by 0.1 eV (6%) either way. Those are all in Si, SiGe, SiC or SiO₂, and no other material's, passivant's or step's energy was checked. r²SCAN's anharmonic X–H stretches were on average 2.6% from 12 measured ones, some of them on free surfaces. That failed our check, as it did no better between like cases than predicting no change. Against 10 measured levels of dangling bonds at Si and SiC under SiO₂, HSE06 was 0.58 eV off on average (28% of the gap). That failed our check, as it did no better between like cases than predicting no change. On Si its +1/0 levels were on average 0.31 eV too low (28%), and its 0/−1 levels 0.13 eV too high (12%). On SiC those of a C adatom over a second-layer C, which may not be the measured centre, were 2.01 eV too high (62%). Against 46 measured levels of main-group defects in bulk crystals, placed in the middle of such stacks' channels, HSE06 gave a value for 43, and was 0.13 eV off on average (7% of the gap). That missed our marks, but beat predicting no change between like cases. Against 24 measured levels of transition metals placed likewise, HSE06 was 0.18 eV off on average (13% of the gap). That passed our check. Against 9 measured levels in insulators, which are less surely assigned, HSE06 gave a value for 7, and was 0.54 eV off on average (8% of the insulator's calculated gap), mostly too low. That missed our marks, but beat predicting no change between like cases. Against 36 measured valence offsets at insulators, HSE06 was 0.73 eV off on average (36% of their size), mostly too low. That missed our marks, but beat predicting no change between like cases. HSE06's isotropic hyperfine couplings were a median of 22% from 9 measured ones. That missed our marks, but beat predicting no change between like cases."], "members": [{"member": "F", "note": "At mid-gap HSE06 has the charge +2 when bare, and +1 with the passivant.", "HSE06": -4.97, "HISS": -5.11, "r²SCAN": -5.4}, {"member": "H", "note": "At mid-gap HSE06 has the charge +2 when bare, and +3 with the passivant. In HSE06's charge +3 the passivant has left the vacancy's neighbours, and bonds only to O136. That charge's energies and levels are those of the open vacancy with the passivant beside it. In HSE06's charge +2 the passivant has left the vacancy's neighbours, and bonds only to O208. That charge's energies and levels are those of the open vacancy with the passivant beside it. ", "HSE06": -0.89, "HISS": -1.16, "r²SCAN": -0.62}], "agreement": {"margin": 0.05, "all methods": {"on_each_member's_sign": {"agree": 2, "disagree": 0}, "on_each_pair's_order": {"agree": 1, "disagree": 0}}, "HISS against HSE06": {"on_each_member's_sign": {"agree": 2, "disagree": 0}, "on_each_pair's_order": {"agree": 1, "disagree": 0}, "mean_difference": -0.205, "mean_absolute_difference_as_percent_of_the_mean_size": 7.0, "mean_absolute_difference_in_changes_between_members_as_percent_of_their_mean_size": 3.2}, "r²SCAN against HSE06": {"on_each_member's_sign": {"agree": 2, "disagree": 0}, "on_each_pair's_order": {"agree": 1, "disagree": 0}, "mean_difference": -0.08, "mean_absolute_difference_as_percent_of_the_mean_size": 11.9, "mean_absolute_difference_in_changes_between_members_as_percent_of_their_mean_size": 17.2}}}]}